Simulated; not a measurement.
{"formula": "CsGdCdSe3", "space_group": "Cmcm", "property": "magnetic order and moments", "units": {"net spin moment": "μB per formula unit", "spin moment of Gd": "μB"}, "notes": ["An atom's calculated moment is the spin within a sphere whose radius is about 0.4 of its shortest bond. That isn't what is measured: in an ionic crystal it leaves out part of the ion's spin, a tenth in one test. So no difference from a measured moment is worked out.", "The measured volume is a single paper's, mostly at room temperature, and other papers' can differ from it by 1 or 2%.", "A ground state's magnetic order is among collinear orders.", "A ground state's net spin moment is of the spins alone.", "A ground state's spin moment of Gd is of the spin within an atomic sphere.", "A hybrid's magnetic order is among a few collinear orders from r²SCAN's search.", "The starting structure is a measured one from the Crystallography Open Database, with 12 atoms in the primitive cell.", "Each ground state has the lowest of a few collinear magnetic orders, which needn't be the real crystal's.", "A method without structure_from relaxed the crystal itself. Its time sums all of its runs on this crystal, with any search of magnetic orders. A method with structure_from starts from that ground state, whose runs its time leaves out, and so does one with relaxed_again_from, which then relaxes the crystal by its own method. Runs on elements and free atoms, which many crystals share, are mostly left out too. Machines differ, so like runs' times can differ severalfold. K-points are counted before symmetry."], "calculated": {"the local density approximation": [{"method": "LDA", "program": "our DFT code", "qualified_as": {"net spin moment": "in its own antiferromagnetic order"}, "values": {"magnetic order": "antiferromagnetic", "net spin moment": 0.0, "spin moment of Gd": 6.86}, "volume_above_measured_percent": -6.6, "vCPU_hours": 0.72, "longest_run": "Our DFT code, LDA single point with band energies (24 atoms, 72 k-points, bands at 68 k-points, spin-polarised): 52 s on 16 vCPUs (AMD EPYC)"}], "GGAs": [{"method": "AM05", "program": "VASP 6.6.1", "qualified_as": {"net spin moment": "in its own antiferromagnetic order"}, "values": {"magnetic order": "antiferromagnetic", "net spin moment": 0.0, "spin moment of Gd": 6.88}, "volume_above_measured_percent": 1.7}, {"method": "BLYP", "program": "our DFT code", "qualified_as": {"net spin moment": "in its own antiferromagnetic order"}, "values": {"magnetic order": "antiferromagnetic", "net spin moment": 0.0, "spin moment of Gd": 6.88}, "volume_above_measured_percent": 14.5, "vCPU_hours": 1.3, "longest_run": "Our DFT code, BLYP single point with band energies (24 atoms, 72 k-points, bands at 54 k-points, spin-polarised): 75 s on 16 vCPUs (AMD EPYC)"}, {"method": "PBE", "program": "VASP 6.6.1", "qualified_as": {"net spin moment": "in its own antiferromagnetic order"}, "values": {"magnetic order": "antiferromagnetic", "net spin moment": 0.0, "spin moment of Gd": 6.88}, "volume_above_measured_percent": 6.2}, {"method": "PBE", "program": "our DFT code", "qualified_as": {"net spin moment": "in its own antiferromagnetic order"}, "values": {"magnetic order": "antiferromagnetic", "net spin moment": 0.0, "spin moment of Gd": 6.89}, "volume_above_measured_percent": 6.0, "vCPU_hours": 1.0, "longest_run": "Our DFT code, PBE single point with band energies (24 atoms, 72 k-points, bands at 62 k-points, spin-polarised): 80 s on 16 vCPUs (AMD EPYC)"}, {"method": "PBEsol", "program": "our DFT code", "qualified_as": {"net spin moment": "in its own antiferromagnetic order"}, "values": {"magnetic order": "antiferromagnetic", "net spin moment": 0.0, "spin moment of Gd": 6.88}, "volume_above_measured_percent": -1.6, "vCPU_hours": 1.5, "longest_run": "Our DFT code, PBEsol single point with band energies (24 atoms, 72 k-points, bands at 50 k-points, spin-polarised): 2.8 min on 16 vCPUs (Intel Xeon)"}, {"method": "PBEsol", "program": "VASP 6.6.1", "qualified_as": {"net spin moment": "in its own antiferromagnetic order"}, "values": {"magnetic order": "antiferromagnetic", "net spin moment": 0.0, "spin moment of Gd": 6.88}, "volume_above_measured_percent": -1.5}, {"method": "revPBE", "program": "our DFT code", "qualified_as": {"net spin moment": "in its own antiferromagnetic order"}, "values": {"magnetic order": "antiferromagnetic", "net spin moment": 0.0, "spin moment of Gd": 6.89}, "volume_above_measured_percent": 11.9, "vCPU_hours": 1.6, "longest_run": "Our DFT code, revPBE relaxation (24 atoms, 72 k-points, spin-polarised, 2 steps): 2.3 min on 16 vCPUs (Intel Xeon)"}, {"method": "RPBE", "program": "our DFT code", "qualified_as": {"net spin moment": "in its own antiferromagnetic order"}, "values": {"magnetic order": "antiferromagnetic", "net spin moment": 0.0, "spin moment of Gd": 6.89}, "volume_above_measured_percent": 13.6, "vCPU_hours": 2.0, "longest_run": "Our DFT code, RPBE single point with band energies (24 atoms, 72 k-points, bands at 54 k-points, spin-polarised): 2.7 min on 16 vCPUs (Intel Xeon)"}], "GGAs with dispersion forces": [{"method": "BEEF-vdW", "program": "VASP 6.6.1", "qualified_as": {"net spin moment": "in its own antiferromagnetic order"}, "values": {"magnetic order": "antiferromagnetic", "net spin moment": 0.0, "spin moment of Gd": 6.88}, "volume_above_measured_percent": 8.4}, {"method": "optB86b-vdW", "program": "VASP 6.6.1", "qualified_as": {"net spin moment": "in its own antiferromagnetic order"}, "values": {"magnetic order": "antiferromagnetic", "net spin moment": 0.0, "spin moment of Gd": 6.89}, "volume_above_measured_percent": -0.4}, {"method": "optB88-vdW", "program": "VASP 6.6.1", "qualified_as": {"net spin moment": "in its own antiferromagnetic order"}, "values": {"magnetic order": "antiferromagnetic", "net spin moment": 0.0, "spin moment of Gd": 6.88}, "volume_above_measured_percent": 1.4}, {"method": "PBE+D3", "program": "our DFT code", "qualified_as": {"net spin moment": "in its own antiferromagnetic order"}, "values": {"magnetic order": "antiferromagnetic", "net spin moment": 0.0, "spin moment of Gd": 6.89}, "volume_above_measured_percent": -0.8, "vCPU_hours": 1.2, "longest_run": "Our DFT code, PBE+D3 single point (24 atoms, 72 k-points, spin-polarised): 69 s on 16 vCPUs (Intel Xeon)"}, {"method": "rev-vdW-DF2", "program": "VASP 6.6.1", "qualified_as": {"net spin moment": "in its own antiferromagnetic order"}, "values": {"magnetic order": "antiferromagnetic", "net spin moment": 0.0, "spin moment of Gd": 6.88}, "volume_above_measured_percent": 0.1}, {"method": "revPBE+D3", "program": "our DFT code", "qualified_as": {"net spin moment": "in its own antiferromagnetic order"}, "values": {"magnetic order": "antiferromagnetic", "net spin moment": 0.0, "spin moment of Gd": 6.89}, "volume_above_measured_percent": -1.2, "vCPU_hours": 0.81, "longest_run": "Our DFT code, revPBE+D3 single point with band energies (24 atoms, 72 k-points, bands at 50 k-points, spin-polarised): 49 s on 16 vCPUs (AMD EPYC)"}, {"method": "rVV10", "program": "VASP 6.6.1", "qualified_as": {"net spin moment": "in its own antiferromagnetic order"}, "values": {"magnetic order": "antiferromagnetic", "net spin moment": 0.0, "spin moment of Gd": 6.88}, "volume_above_measured_percent": 2.5}, {"method": "vdW-DF-cx", "program": "VASP 6.6.1", "qualified_as": {"net spin moment": "in its own antiferromagnetic order"}, "values": {"magnetic order": "antiferromagnetic", "net spin moment": 0.0, "spin moment of Gd": 6.89}, "volume_above_measured_percent": -1.6}, {"method": "vdW-DF2", "program": "VASP 6.6.1", "qualified_as": {"net spin moment": "in its own antiferromagnetic order"}, "values": {"magnetic order": "antiferromagnetic", "net spin moment": 0.0, "spin moment of Gd": 6.87}, "volume_above_measured_percent": 11.4}, {"method": "vdW-DF3-opt2", "program": "VASP 6.6.1", "qualified_as": {"net spin moment": "in its own antiferromagnetic order"}, "values": {"magnetic order": "antiferromagnetic", "net spin moment": 0.0, "spin moment of Gd": 6.88}, "volume_above_measured_percent": -0.9}], "meta-GGAs": [{"method": "LAK", "program": "VASP 6.6.1", "qualified_as": {"net spin moment": "in its own antiferromagnetic order"}, "values": {"magnetic order": "antiferromagnetic", "net spin moment": 0.0, "spin moment of Gd": 7.01}, "volume_above_measured_percent": 6.6}, {"method": "r²SCAN", "program": "our DFT code", "qualified_as": {"net spin moment": "in its own antiferromagnetic order"}, "values": {"magnetic order": "antiferromagnetic", "net spin moment": 0.0, "spin moment of Gd": 6.99}, "volume_above_measured_percent": 3.4, "vCPU_hours": 1.7, "longest_run": "Our DFT code, r²SCAN single point with band energies (24 atoms, 72 k-points, bands at 62 k-points, spin-polarised): 95 s on 16 vCPUs (AMD EPYC)"}, {"method": "r²SCAN", "program": "VASP 6.6.1", "qualified_as": {"net spin moment": "in its own antiferromagnetic order"}, "values": {"magnetic order": "antiferromagnetic", "net spin moment": 0.0, "spin moment of Gd": 6.99}, "volume_above_measured_percent": 3.4}, {"method": "r²SCAN+D3", "program": "our DFT code", "qualified_as": {"net spin moment": "in its own antiferromagnetic order"}, "values": {"magnetic order": "antiferromagnetic", "net spin moment": 0.0, "spin moment of Gd": 6.99}, "volume_above_measured_percent": 0.2, "vCPU_hours": 1.3, "longest_run": "Our DFT code, r²SCAN+D3 single point with band energies (24 atoms, 72 k-points, bands at 50 k-points, spin-polarised): 69 s on 16 vCPUs (AMD EPYC)"}, {"method": "r²SCAN+D4", "program": "our DFT code", "qualified_as": {"net spin moment": "in its own antiferromagnetic order"}, "values": {"magnetic order": "antiferromagnetic", "net spin moment": 0.0, "spin moment of Gd": 6.99}, "volume_above_measured_percent": 1.5, "vCPU_hours": 2.4, "longest_run": "Our DFT code, r²SCAN+D4 single point with band energies (24 atoms, 72 k-points, bands at 62 k-points, spin-polarised): 4.2 min on 16 vCPUs (Intel Xeon)"}, {"method": "r²SCAN+rVV10", "program": "our DFT code", "qualified_as": {"net spin moment": "in its own antiferromagnetic order"}, "values": {"magnetic order": "antiferromagnetic", "net spin moment": 0.0, "spin moment of Gd": 6.99}, "volume_above_measured_percent": -0.1, "vCPU_hours": 1.8, "longest_run": "Our DFT code, r²SCAN+rVV10 single point with band energies (24 atoms, 72 k-points, bands at 29 k-points, spin-polarised): 1.7 min on 16 vCPUs (Intel Xeon)"}], "hybrid functionals": [{"method": "B3LYP", "program": "our DFT code", "qualified_as": {"net spin moment": "in its own antiferromagnetic order"}, "values": {"magnetic order": "antiferromagnetic", "net spin moment": 0.0, "spin moment of Gd": 7.0}, "volume_above_measured_percent": 11.2, "vCPU_hours": 8.6, "longest_run": "Our DFT code, B3LYP single point (24 atoms, 8 k-points, spin-polarised): 6.4 min on 32 vCPUs (Intel Xeon)"}, {"method": "HSE06", "program": "our DFT code", "qualified_as": {"net spin moment": "in its own antiferromagnetic order"}, "values": {"magnetic order": "antiferromagnetic", "net spin moment": 0.0, "spin moment of Gd": 7.01}, "volume_above_measured_percent": 4.7, "vCPU_hours": 8.0, "longest_run": "Our DFT code, HSE06 single point (24 atoms, 8 k-points, spin-polarised): 4.9 min on 32 vCPUs (AMD EPYC)"}, {"method": "HSE06+D3", "program": "our DFT code", "qualified_as": {"net spin moment": "in its own antiferromagnetic order"}, "values": {"magnetic order": "antiferromagnetic", "net spin moment": 0.0, "spin moment of Gd": 7.01}, "volume_above_measured_percent": -4.4, "vCPU_hours": 15, "longest_run": "Our DFT code, HSE06+D3 single point (24 atoms, 8 k-points, spin-polarised): 16 min on 32 vCPUs (AMD EPYC)"}, {"method": "HSEsol", "program": "our DFT code", "qualified_as": {"net spin moment": "in its own antiferromagnetic order"}, "values": {"magnetic order": "antiferromagnetic", "net spin moment": 0.0, "spin moment of Gd": 7.01}, "volume_above_measured_percent": -0.6, "vCPU_hours": 32, "longest_run": "Our DFT code, HSEsol relaxation (24 atoms, 8 k-points, spin-polarised, 6 steps): 21 min on 32 vCPUs (AMD EPYC)"}, {"method": "PBE0", "program": "our DFT code", "qualified_as": {"net spin moment": "in its own antiferromagnetic order"}, "values": {"magnetic order": "antiferromagnetic", "net spin moment": 0.0, "spin moment of Gd": 7.01}, "volume_above_measured_percent": 4.4, "vCPU_hours": 13, "longest_run": "Our DFT code, PBE0 single point (24 atoms, 8 k-points, spin-polarised): 13 min on 32 vCPUs (Intel Xeon)"}, {"method": "r²SCAN0", "program": "our DFT code", "qualified_as": {"net spin moment": "in its own antiferromagnetic order"}, "values": {"magnetic order": "antiferromagnetic", "net spin moment": 0.0, "spin moment of Gd": 7.04}, "volume_above_measured_percent": 3.2, "vCPU_hours": 10, "longest_run": "Our DFT code, r²SCAN0 single point (24 atoms, 8 k-points, spin-polarised): 5.6 min on 32 vCPUs (AMD EPYC)"}, {"method": "r²SCANh", "program": "our DFT code", "qualified_as": {"net spin moment": "in its own antiferromagnetic order"}, "values": {"magnetic order": "antiferromagnetic", "net spin moment": 0.0, "spin moment of Gd": 7.02}, "volume_above_measured_percent": 3.3, "vCPU_hours": 9.8, "longest_run": "Our DFT code, r²SCANh single point (24 atoms, 8 k-points, spin-polarised): 4.8 min on 32 vCPUs (AMD EPYC)"}]}, "without_a_value": [{"methods": ["r²SCAN in ABINIT"], "why": "It gave no result. The electrons did not reach self-consistency."}, {"methods": ["SCAN in VASP"], "why": "Our set-up doesn't run it."}, {"methods": ["revTPSS in VASP"], "why": "Our set-up doesn't run it."}, {"methods": ["MS2 in VASP"], "why": "Our set-up doesn't run it."}, {"methods": ["r²SCAN-L in VASP"], "why": "Our set-up doesn't run it."}, {"methods": ["OFR2 in VASP"], "why": "Our set-up doesn't run it."}, {"methods": ["linear response for U and V", "linear response for U and V in r²SCAN"], "why": "Our set-up doesn't run it: Linear response is set up here to give a U to the d shells of Sc to Cu, Y to Ag and Hf to Au, and this crystal has none of those."}]}